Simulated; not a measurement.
{"formula": "C14H8Cl3N3O5Pb", "space_group": "P-1", "property": "Bader charges", "method": {"name": "r²SCAN+rVV10, with Bader's analysis of the density", "program": "our DFT code", "known_error": "In our tests on over 100 crystals, our DFT code's and VASP's mean charges of an element differed by 0.01 e in the median, and by about 0.3 e at most, in perchlorates, where our DFT code's match a calculation with all the electrons."}, "notes": ["Sites are numbered by element in the order of the structure's list, and are given only where an element's atoms differ by 0.05 e or more.", "A Bader charge is not an oxidation state: in a salt it's usually smaller, and in an alloy it also counts how the atoms share the space.", "Our own script averages the atoms' charges, and gives any maximum of the density on a bond between two like atoms of a non-metal or metalloid to those atoms.", "The values leave out spin–orbit coupling.", "The remaining notes are on the crystal's structure and ground state.", "The gap in r²SCAN+rVV10 is typically 20 to 30% too narrow, by our tests."], "values": {"mean_charges_e": {"Pb": 1.47, "C": 0.3, "O": -0.85, "N": -0.59, "H": 0.1, "Cl": -0.18}, "charges_of_unlike_sites_e": {"C1": 0.58, "C2": -0.02, "C3": -0.03, "C4": 0.53, "C5": -0.01, "C6": 0.52, "C7": 0.57, "C8": 1.88, "C9": -0.03, "C10": 0.0, "C11": -0.02, "C12": -0.03, "C13": -0.04, "C14": 0.36, "O1": -0.57, "O2": -0.58, "O3": -1.26, "O4": -0.59, "O5": -1.24, "N1": -1.33, "N2": 0.88, "N3": -1.33, "H1": 0.07, "H2": 0.13, "H3": 0.1, "H4": 0.13, "H5": 0.1, "H6": 0.07, "H7": 0.09, "H8": 0.12}, "mean_basin_volumes_Å3": {"Pb": 22.3, "C": 9.6, "O": 15.8, "N": 10.8, "H": 6.1, "Cl": 28.2}}, "structure": {"cell": {"a": 8.486, "b": 9.647, "c": 11.251, "alpha": 109.59, "beta": 99.06, "gamma": 105.5}, "sites": [["Pb", "2i", 0.0103, 0.3157, 0.1278], ["C", "2i", 0.0131, 0.6833, 0.3201], ["C", "2i", 0.0567, 0.8273, 0.4258], ["C", "2i", 0.1524, 0.8498, 0.5456], ["C", "2i", 0.1618, 0.589, 0.4453], ["C", "2i", 0.2084, 0.7291, 0.5585], ["C", "2i", 0.2228, 0.4659, 0.4526], ["C", "2i", 0.2393, 0.221, 0.3493], ["C", "2i", 0.2747, 0.5765, 0.0785], ["C", "2i", 0.3105, 0.7448, 0.6792], ["C", "2i", 0.3267, 0.4872, 0.5733], ["C", "2i", 0.344, 0.2332, 0.4643], ["C", "2i", 0.3677, 0.628, 0.6863], ["C", "2i", 0.3899, 0.3672, 0.5759], ["C", "2i", 0.4246, 0.7385, 0.1331], ["O", "2i", 0.0253, 0.1453, 0.8777], ["O", "2i", 0.1377, 0.9631, 0.8464], ["O", "2i", 0.1716, 0.537, 0.9726], ["O", "2i", 0.1742, 0.1274, 0.0443], ["O", "2i", 0.2798, 0.5042, 0.1525], ["N", "2i", 0.0629, 0.5679, 0.3297], ["N", "2i", 0.112, 0.0781, 0.9219], ["N", "2i", 0.1824, 0.3344, 0.3431], ["H", "2i", 0.0151, 0.9178, 0.4096], ["H", "2i", 0.0622, 0.338, 0.7756], ["H", "2i", 0.1864, 0.9579, 0.6312], ["H", "2i", 0.2023, 0.117, 0.2596], ["H", "2i", 0.3434, 0.8532, 0.7641], ["H", "2i", 0.3901, 0.1385, 0.463], ["H", "2i", 0.4478, 0.6407, 0.7773], ["H", "2i", 0.4761, 0.3841, 0.6656], ["Cl", "2i", 0.382, 0.3008, 0.8594], ["Cl", "2i", 0.4108, 0.8474, 0.0353], ["Cl", "2i", 0.4184, 0.8535, 0.2939]], "relaxed_in": "r²SCAN+rVV10", "starting_structure": "a measured one from the Crystallography Open Database"}, "ground_state": {"method": "r²SCAN+rVV10", "program": "our DFT code", "energy_above_hull_meV_per_atom": 399, "magnetic_order": "none"}, "run_times": {"this_property": ["Our DFT code, r²SCAN+rVV10 single point with Bader charges (68 atoms, 60 k-points): 32 s on 16 vCPUs (AMD EPYC)."]}}